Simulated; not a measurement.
{"formula": "TbTmCu2O2Se2", "space_group": "P4mm", "property": "band gap", "method": {"name": "HSE06, without phonons or spin–orbit coupling", "program": "our DFT code", "known_error": "In our tests on 80 compounds of Cu or Ag, HSE06 missed the measured gap by 0.35 eV on average, and was usually too narrow."}, "notes": ["Real 4f levels can lie within the gap, and absorb light below it.", "The remaining notes are on the crystal's structure and ground state.", "Tb and Tm are calculated as trivalent, with their 4f electrons held in the core, so those moments and levels are left out. Their PAW files are pslibrary's, regenerated with an added f projector that was set by agreement with VASP."], "values": {"band_gap_eV": 2.35, "gap_type": "direct", "valence_top_at": "Γ", "conduction_bottom_at": "Γ", "least_direct_gap_eV": 2.35}, "structure": {"cell": {"a": 3.844, "c": 8.727}, "sites": [["Tb", "1a", 0, 0, 0], ["Tm", "1b", 0.5, 0.5, 0.2543], ["Cu", "2c", 0.5, 0, 0.6281], ["O", "2c", 0.5, 0, 0.1332], ["Se", "1a", 0, 0, 0.4459], ["Se", "1b", 0.5, 0.5, 0.8127]], "relaxed_in": "r²SCAN", "starting_structure": "a calculated one from the Open Quantum Materials Database"}, "ground_state": {"method": "r²SCAN", "program": "our DFT code", "energy_above_hull_meV_per_atom": 16, "band_gap_eV": 1.69, "magnetic_order_without_4f_moments": "none"}, "notes_on_the_results": {"notes": ["The remaining notes are on the crystal's structure and ground state.", "Tb's filled 4f level can really lie above the anions' bands, and narrow the gap greatly. Tb₂O₃'s measured optical gap is 3.8 eV (quoted by Gillen et al., arXiv:1208.0503), while in our test HSE06 gave 5.1 with Tb's 4f shell frozen. Tm's empty 4f level may really lie below the conduction band, and narrow the gap."]}, "run_times": {"this_property": ["Our DFT code, HSE06 single point with band energies (8 atoms, 72 k-points, bands at 2 k-points): 73 s on 16 vCPUs (Intel Xeon)."]}}